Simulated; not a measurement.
{"material": "amorphous SiO₂/largely crystalline HfO₂ with an oxide layer of 75% Ca and 25% In", "family": "dipole layers between amorphous silica and largely crystalline hafnia", "design": {"dopant": "In", "codopant": "Ca", "share": 75}, "added_cations_1e14_per_cm2": {"Ca": 5.44, "In": 1.81}, "method": "Learned potentials made this structure. NEP89 quenched the two films, and PET-MAD relaxed them, and then, with every mass set to 25 u, melted the middle of the stack at 5000 K, held it at 3200 K for 4.5 ps, cooled it to 1400 K in 9 ps and then to 100 K, and relaxed it. r²SCAN at 500 eV (PAW, Γ point, dipole correction) then relaxed it for up to 12 steps, towards 0.12 eV/Å. Atoms tagged 0 stayed where the potentials put them, and those tagged 2 moved as one body. The undoped stacks' and crystalline oxides' values were calculated beforehand in the DFT code, with the same PAW files. A threshold shift is the vacuum step of a blank, which is the same stack with a layer of HfO₂, less this stack's.", "check_against_measurements": "This method missed its check: for six elements, differences between mean shifts were 0.32 V off, where 0.25 was allowed and predicting no change gives 0.44. That supports a large change's direction, and not its size. The other quantities are unchecked. No measured shift was compared for Ca. No measured shift was compared for In.", "limits": "There is no silicon channel, gate metal or fixed charge, and the layer was put at the interface by hand. The potentials have no explicit long-range electrostatics. PET-MAD's energies favour large dipoles more than r²SCAN's do, so it probably exaggerates differences between layers. The slab's free faces can set its gap. The melt's height is fixed by an assumed volume for each oxide, which the added thickness mostly repeats.", "note": "This is one small glass. Its step scatters from glass to glass by 0.6 to 1.2 V, depending on the layer, so only the mean of many is a prediction. A state's shares are as the DFT code divides it among the atoms, and another division would give other shares.", "zero_of_the_shifts": "The blank only adds HfO₂ to HfO₂, which should shift nothing, yet its vacuum step lies 0.26 ± 0.05 V from that of the stack with no layer, for an unknown cause. So the zero of these shifts is unsure by about that much, and those from the blank were mostly more negative than the measured ones.", "threshold_shift_of_all_cells_V": {"mean": -0.703, "standard_error": 0.071, "cells": 127, "mean_from_the_stack_with_no_layer": -0.442}, "r2SCAN": {"vacuum_step_hafnia_less_silica_eV": 0.669, "slab_gap_eV": 3.467, "highest_filled_state_shares": {"Si": 0.0, "O": 0.96, "Hf": 0.03, "Ca": 0.0, "In": 0.0}, "lowest_empty_state_shares": {"Si": 0.09, "O": 0.56, "Hf": 0.02, "Ca": 0.03, "In": 0.3}, "threshold_shift_V": -1.066, "largest_force_left_eV_per_angstrom": 0.041, "dopants": {"Ca": {"effective_coordination_number": 5.0, "oxygen_bond_angstrom": 2.355, "share_of_its_oxygens_on_Si": 0.7, "share_of_its_oxygens_on_Hf": 0.56}, "In": {"effective_coordination_number": 4.55, "oxygen_bond_angstrom": 2.118, "share_of_its_oxygens_on_Si": 0.7, "share_of_its_oxygens_on_Hf": 0.5}}, "Si_O_Si_bridges": 38, "oxygens_on_one_Si": 21, "O_O_bonds": 0}, "structure_from_the_learned_potentials": {"cell_angstrom": [10.5, 10.5, 30.0], "elements": "Si O O Si Si Si Si O O Si Si O Si O O O O O O Si O O Si O O O O Si O Si O Si O O O O O O Si O O O Si O Si O Si Si O Si O Si Si O O Si O O O O O O O Si O Si O O O O O O O O O O Hf O O O O O O Hf Hf O Hf Hf Hf Hf O Hf O O Hf Hf Hf O O O O O O Hf Hf O O O O O O O Hf O O Hf O O O O O Hf O Hf O O O O O O O Hf O Hf O Hf Hf O O O Hf O Hf Hf Ca Ca O O In O O Ca O O O Ca In O Ca O Ca", "tags": "11100111110010101000110110011010100010101011100001110010100110110111010111121121121111111211121121112122112111212211122121112212122112112111221111111111111111111", "positions_angstrom": [[10.046, 2.006, 13.555], [3.299, 5.111, 10.292], [5.822, 9.837, 13.993], [3.596, 3.694, 6.786], [5.059, 10.08, 8.606], [7.443, 2.984, 12.364], [3.959, 5.626, 18.498], [9.411, 10.13, 17.665], [8.2, 6.745, 15.375], [10.448, 8.955, 13.773], [6.963, 6.134, 8.374], [6.933, 4.547, 8.664], [0.06, 0.197, 11.326], [4.485, 0.013, 5.396], [6.353, 3.947, 13.155], [4.47, 0.942, 7.91], [8.801, 3.132, 13.355], [0.477, 1.61, 8.053], [4.698, 9.013, 7.459], [1.615, 8.083, 7.245], [1.148, 2.402, 13.222], [10.414, 5.773, 9.495], [4.222, 6.594, 6.739], [1.019, 4.219, 11.566], [7.928, 3.605, 10.94], [10.227, 4.294, 7.396], [6.672, 10.283, 8.773], [4.171, 9.685, 14.021], [1.212, 1.286, 10.954], [5.058, 1.201, 6.393], [6.182, 8.565, 11.909], [3.952, 9.093, 5.995], [9.935, 10.352, 9.879], [4.401, 7.62, 5.459], [2.312, 8.982, 6.036], [0.42, 6.954, 7.173], [1.569, 6.664, 10.977], [8.428, 6.353, 7.671], [4.013, 3.657, 9.949], [5.656, 6.439, 7.482], [0.41, 9.357, 12.213], [4.059, 3.789, 8.334], [1.673, 2.702, 11.622], [3.235, 2.732, 11.103], [7.097, 3.255, 9.574], [4.502, 2.638, 5.942], [7.608, 0.792, 7.874], [0.862, 3.185, 7.87], [8.03, 2.126, 8.745], [6.766, 7.18, 11.307], [9.6, 1.0, 12.362], [1.52, 5.198, 10.231], [9.959, 5.845, 7.912], [2.048, 3.235, 6.77], [6.87, 1.511, 12.25], [10.395, 0.1, 8.307], [6.968, 7.061, 9.715], [1.39, 3.783, 9.297], [3.802, 5.15, 6.138], [4.493, 9.838, 10.095], [3.755, 0.421, 13.04], [8.996, 0.065, 7.445], [3.038, 3.69, 15.424], [5.482, 5.324, 13.127], [0.916, 9.347, 8.046], [3.199, 5.2, 14.991], [5.555, 3.018, 10.161], [0.955, 9.616, 14.884], [6.688, 1.162, 6.558], [0.053, 7.33, 13.891], [2.917, 7.122, 7.654], [3.877, 5.195, 13.431], [6.478, 8.231, 20.535], [4.281, 5.435, 20.088], [1.364, 0.735, 20.452], [6.798, 0.225, 24.604], [8.783, 4.371, 18.571], [6.318, 8.423, 15.978], [8.728, 6.002, 22.964], [7.988, 2.542, 17.688], [1.673, 1.88, 17.178], [9.992, 3.961, 22.222], [6.491, 1.593, 19.728], [6.278, 6.318, 16.259], [10.117, 6.375, 15.743], [9.465, 2.526, 19.669], [2.704, 8.512, 19.274], [6.388, 6.227, 19.784], [0.283, 2.337, 21.204], [5.326, 5.802, 23.473], [0.697, 8.356, 19.834], [5.631, 2.279, 21.657], [5.314, 6.473, 18.094], [3.639, 9.393, 23.432], [5.693, 9.968, 19.844], [10.369, 5.873, 21.618], [7.665, 7.58, 22.258], [4.554, 9.032, 18.349], [8.031, 6.988, 12.275], [4.194, 6.16, 15.853], [6.71, 4.803, 24.448], [6.897, 10.101, 18.233], [0.43, 7.503, 22.728], [5.558, 9.844, 23.413], [5.801, 2.828, 17.928], [9.082, 7.439, 20.787], [7.472, 2.668, 22.514], [6.425, 5.949, 21.764], [8.004, 6.574, 18.441], [6.09, 6.412, 14.138], [2.05, 2.465, 22.348], [3.724, 10.369, 20.423], [2.802, 0.537, 22.176], [6.124, 7.872, 23.584], [6.53, 4.371, 16.569], [9.453, 8.246, 18.797], [3.368, 7.827, 21.001], [6.444, 0.257, 21.796], [4.684, 4.089, 22.45], [10.127, 5.227, 19.701], [3.572, 6.533, 23.976], [3.014, 4.072, 21.269], [9.821, 4.649, 16.792], [2.65, 1.382, 18.973], [8.607, 9.259, 22.875], [9.951, 0.793, 22.319], [2.038, 9.964, 18.001], [8.963, 2.389, 24.553], [8.987, 9.902, 20.098], [1.899, 5.628, 21.941], [4.519, 1.279, 23.0], [5.48, 10.197, 16.758], [4.467, 1.196, 18.035], [8.24, 0.918, 23.434], [3.994, 4.109, 17.924], [10.255, 9.276, 21.651], [8.364, 4.044, 23.649], [1.755, 3.259, 19.746], [4.084, 2.472, 20.384], [6.085, 1.562, 16.238], [2.522, 7.66, 22.731], [1.517, 9.592, 22.48], [8.389, 0.941, 18.914], [7.193, 8.27, 14.032], [2.577, 8.007, 15.937], [7.844, 2.8, 15.524], [9.96, 1.617, 15.096], [5.602, 6.022, 11.641], [5.456, 0.155, 11.76], [3.54, 8.263, 13.679], [1.71, 5.863, 15.328], [3.5, 7.295, 11.608], [0.032, 7.634, 17.13], [8.874, 9.303, 14.02], [6.859, 4.293, 19.356], [1.598, 4.091, 17.376], [0.502, 0.241, 16.601], [2.7, 6.637, 18.25], [10.088, 6.297, 11.862], [3.746, 10.076, 15.568], [2.767, 1.672, 14.908]]}, "structure_after_r2SCAN": {"cell_angstrom": [10.5, 10.5, 30.0], "elements": "Si O O Si Si Si Si O O Si Si O Si O O O O O O Si O O Si O O O O Si O Si O Si O O O O O O Si O O O Si O Si O Si Si O Si O Si Si O O Si O O O O O O O Si O Si O O O O O O O O O O Hf O O O O O O Hf Hf O Hf Hf Hf Hf O Hf O O Hf Hf Hf O O O O O O Hf Hf O O O O O O O Hf O O Hf O O O O O Hf O Hf O O O O O O O Hf O Hf O Hf Hf O O O Hf O Hf Hf Ca Ca O O In O O Ca O O O Ca In O Ca O Ca", "tags": "11100111110010101000110110011010100010101011100001110010100110110111010111121121121111111211121121112122112111212211122121112212122112112111221111111111111111111", "positions_angstrom": [[10.107, 1.999, 13.539], [3.322, 5.116, 10.269], [5.901, 9.796, 13.96], [3.596, 3.694, 6.786], [5.059, 10.08, 8.606], [7.5, 2.975, 12.341], [4.071, 5.547, 18.43], [9.509, 10.04, 17.588], [8.301, 6.696, 15.293], [10.542, 8.951, 13.736], [6.963, 6.134, 8.374], [6.933, 4.547, 8.664], [0.108, 0.207, 11.309], [4.485, 0.013, 5.396], [6.394, 3.926, 13.106], [4.47, 0.942, 7.91], [8.86, 3.124, 13.322], [0.477, 1.61, 8.053], [4.698, 9.013, 7.459], [1.615, 8.083, 7.245], [1.195, 2.409, 13.194], [10.43, 5.774, 9.484], [4.222, 6.594, 6.739], [1.058, 4.246, 11.558], [7.965, 3.616, 10.917], [10.227, 4.294, 7.396], [6.672, 10.283, 8.773], [4.251, 9.641, 13.992], [1.231, 1.318, 10.914], [5.058, 1.201, 6.393], [6.229, 8.557, 11.86], [3.952, 9.093, 5.995], [9.949, 10.362, 9.875], [4.401, 7.62, 5.459], [2.312, 8.982, 6.036], [0.42, 6.954, 7.173], [1.609, 6.688, 10.92], [8.428, 6.353, 7.671], [4.036, 3.66, 9.949], [5.656, 6.439, 7.482], [0.495, 9.37, 12.173], [4.059, 3.789, 8.334], [1.698, 2.72, 11.604], [3.261, 2.743, 11.095], [7.112, 3.258, 9.574], [4.502, 2.638, 5.942], [7.608, 0.792, 7.874], [0.862, 3.185, 7.87], [8.03, 2.126, 8.745], [6.809, 7.175, 11.273], [9.652, 0.994, 12.352], [1.548, 5.208, 10.213], [9.959, 5.845, 7.912], [2.048, 3.235, 6.77], [6.934, 1.503, 12.192], [10.395, 0.1, 8.307], [6.974, 7.09, 9.676], [1.39, 3.783, 9.297], [3.802, 5.15, 6.138], [4.498, 9.829, 10.088], [3.828, 0.385, 13.018], [8.996, 0.065, 7.445], [3.113, 3.655, 15.346], [5.536, 5.31, 13.074], [0.916, 9.347, 8.046], [3.275, 5.169, 14.931], [5.573, 3.015, 10.148], [1.057, 9.628, 14.819], [6.688, 1.162, 6.558], [0.156, 7.329, 13.847], [2.917, 7.122, 7.654], [3.935, 5.182, 13.366], [6.613, 8.126, 20.453], [4.406, 5.332, 20.014], [1.509, 0.651, 20.384], [6.937, 0.125, 24.53], [8.905, 4.278, 18.505], [6.424, 8.357, 15.92], [8.867, 5.901, 22.889], [8.096, 2.463, 17.624], [1.802, 1.827, 17.114], [10.131, 3.861, 22.148], [6.625, 1.5, 19.662], [6.386, 6.25, 16.202], [10.212, 6.309, 15.686], [9.605, 2.434, 19.59], [2.834, 8.448, 19.228], [6.495, 6.127, 19.716], [0.411, 2.241, 21.145], [5.465, 5.702, 23.399], [0.818, 8.275, 19.752], [5.764, 2.194, 21.594], [5.424, 6.388, 18.023], [3.778, 9.293, 23.357], [5.829, 9.863, 19.781], [10.506, 5.777, 21.553], [7.804, 7.48, 22.183], [4.673, 8.952, 18.277], [8.085, 6.973, 12.217], [4.282, 6.107, 15.796], [6.849, 4.703, 24.373], [7.014, 10.022, 18.162], [0.569, 7.402, 22.653], [5.697, 9.744, 23.339], [5.912, 2.75, 17.878], [9.22, 7.347, 20.717], [7.611, 2.568, 22.44], [6.56, 5.844, 21.683], [8.12, 6.475, 18.372], [6.172, 6.381, 14.078], [2.189, 2.364, 22.274], [3.847, 10.256, 20.34], [2.941, 0.436, 22.102], [6.263, 7.772, 23.509], [6.637, 4.306, 16.493], [9.568, 8.164, 18.738], [3.513, 7.719, 20.927], [6.582, 0.157, 21.722], [4.823, 3.988, 22.376], [10.252, 5.135, 19.626], [3.711, 6.433, 23.901], [3.141, 3.971, 21.212], [9.934, 4.585, 16.725], [2.783, 1.316, 18.913], [8.746, 9.159, 22.8], [10.09, 0.693, 22.244], [2.15, 9.89, 17.928], [9.102, 2.288, 24.479], [9.112, 9.82, 20.027], [2.038, 5.527, 21.867], [4.658, 1.179, 22.926], [5.587, 10.13, 16.708], [4.59, 1.117, 17.978], [8.379, 0.817, 23.36], [4.105, 4.03, 17.852], [10.394, 9.18, 21.585], [8.503, 3.944, 23.574], [1.885, 3.18, 19.678], [4.212, 2.361, 20.32], [6.182, 1.498, 16.179], [2.661, 7.56, 22.657], [1.656, 9.491, 22.405], [8.509, 0.858, 18.847], [7.291, 8.232, 14.002], [2.653, 7.967, 15.91], [7.923, 2.733, 15.478], [10.031, 1.595, 15.071], [5.658, 6.004, 11.586], [5.52, 0.126, 11.746], [3.619, 8.224, 13.638], [1.79, 5.832, 15.253], [3.548, 7.301, 11.577], [0.141, 7.57, 17.052], [8.963, 9.281, 13.97], [6.98, 4.193, 19.286], [1.702, 4.032, 17.336], [0.613, 0.194, 16.577], [2.816, 6.565, 18.198], [10.152, 6.321, 11.86], [3.832, 10.019, 15.535], [2.866, 1.624, 14.878]]}, "run_times": ["melt and quench of 2 cells with the learned potential PET-MAD, 64 runs (161 atoms): 2,178 to 7,550 s each on 4 vCPUs (AMD EPYC, Intel Xeon).", "r²SCAN relaxation, 127 runs (161 atoms): 115 to 838 s each on 16 vCPUs (AMD EPYC, Intel Xeon).", "HSE06 single point, 4 runs (161 atoms): 594 to 730 s each on 16 vCPUs (AMD EPYC)."]}